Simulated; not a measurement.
{"formula": "TmCuPb", "space_group": "P6_3mc", "property": "orbital make-up of the electronic states", "method": {"name": "r²SCAN, with Löwdin's projections of the states", "program": "our DFT code", "known_error": "In our tests on 61 crystals, our DFT code and VASP agreed within 0.05 eV on a centre and 1 point on a share nine times in ten, but another choice of orbitals often changes a share by 10 to 60% of itself, and typically moves a centre by 0.1 eV, or by 0.3 for an early metal's d and 0.7 for a metal's p."}, "notes": ["Our DFT code projects the states on free atoms' orbitals, made orthogonal by Löwdin's method, and our own script averages over energy, so counts and shares are approximate.", "A shell's centre is the mean energy of the middle 80% of its filled states, over all its element's atoms, and its marks are the means around their 10% and 90% points. Its count includes its share of the bonds, so a formally empty shell has one too.", "Energies are from the Fermi level, and states are counted down to −12 eV, or −17 for Tm 5d, Pb 6s and Pb 6p. A shell may have gaps between its marks, so its centre is a mean and needn't be a level. Weight in a distant band can pull a mark far out, and the centre too.", "Densities of states are of both spins, and are converged to about 5%, except beside narrow peaks and in dips. Those at the Fermi level are averaged over about 0.1 eV, so beside a steep edge they take in its tail.", "The rest of the states lies in shells that aren't named, such as most elements' outer s, or in no orbital, as between the atoms. Most metals' empty p shells aren't projected on, so their neighbours' counts and shares take in part of that weight.", "The d shell of Tm is wide enough to take in part of the neighbours' states, so its weight in the filled states and at the Fermi level can be too high.", "These states are calculated without spin–orbit coupling, which would split Pb 6p.", "The remaining notes are on the crystal's structure and ground state.", "A real form can lie above another if it is made at high pressure or temperature. DFT can also misrank two forms, as r²SCAN puts rutile above anatase, and hcp Co above bcc.", "Tm is calculated as trivalent, with its 4f electrons held in the core, so their moment and levels are left out. Its PAW file is pslibrary's, regenerated with an added f projector that was set by agreement with VASP.", "The ground state's values with spin–orbit coupling are our DFT code's without it, plus the changes that VASP finds in r²SCAN, since our DFT code can't add it with our PAW files that hold 4f electrons in the core."], "values": {"filled_shells": {"Tm 5d": {"electrons_per_atom": 2.2, "centre_eV": -2.73, "lower_mark_eV": -7.6, "upper_mark_eV": -0.9}, "Cu 3d": {"electrons_per_atom": 9.7, "centre_eV": -3.55, "lower_mark_eV": -4.0, "upper_mark_eV": -2.8}, "Pb 6s": {"electrons_per_atom": 1.5, "centre_eV": -9.61, "lower_mark_eV": -10.4, "upper_mark_eV": -6.1}, "Pb 6p": {"electrons_per_atom": 3.3, "centre_eV": -2.9, "lower_mark_eV": -5.2, "upper_mark_eV": -1.2}}, "states_at_the_fermi_level_per_eV_per_atom": 0.12, "mean_states_per_eV_per_atom_in_ranges_from_the_fermi_level": {"−1.5 to 0 eV": 0.37, "−0.3 to 0 eV": 0.077, "0 to 0.3 eV": 0.18, "0 to 1.5 eV": 0.41}, "shares_at_the_fermi_level_percent": {"Tm 5d": 60, "Pb 6p": 20, "Cu 3d": 9, "Pb 6s": 1, "the rest": 10}, "states_at_the_fermi_level_per_eV_per_atom_of_its_element": {"Tm 5d": 0.22, "Cu 3d": 0.033, "Pb 6s": 0.004, "Pb 6p": 0.074}}, "structure": {"cell": {"a": 4.533, "c": 7.281}, "sites": [["Tm", "2a", 0, 0, 0], ["Cu", "2b", "1/3", "2/3", 0.1648], ["Pb", "2b", "1/3", "2/3", 0.7692]], "relaxed_in": "r²SCAN", "starting_structure": "a calculated one from the Materials Project"}, "ground_state": {"method": "r²SCAN", "program": "our DFT code", "energy_above_hull_meV_per_atom": 30, "magnetic_order_without_4f_moments": "none"}, "notes_on_the_results": {"notes": ["Within 1.5 eV of the Fermi level the density of states, per eV and atom and averaged over about 0.1 eV, is highest (1.01) at the lower end of that range. Within 1.5 eV of the Fermi level it is lowest (0.066) at −0.20 eV.", "The remaining notes are on the crystal's structure and ground state.", "The crystal lies 30 meV per atom above another structure of this formula, one from OQMD in space group F-43m."]}, "run_times": {"this_property": ["Our DFT code, r²SCAN single point with density of states (6 atoms, 405 k-points, 2,601-point k-mesh for the density of states): 40 s on 4 vCPUs (AMD EPYC)."]}}